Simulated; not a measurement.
{"formula": "K2InCl4F", "space_group": "P4/mmm", "property": "Bader charges", "method": {"name": "r²SCAN+rVV10, with Bader's analysis of the density", "program": "our DFT code", "known_error": "In our tests on over 100 crystals, our DFT code's and VASP's mean charges of an element differed by 0.01 e in the median, and by about 0.3 e at most, in perchlorates, where our DFT code's match a calculation with all the electrons."}, "notes": ["A Bader charge is not an oxidation state: in a salt it's usually smaller, and in an alloy it also counts how the atoms share the space.", "Our own script averages the atoms' charges, and gives any maximum of the density on a bond between two like atoms of a non-metal or metalloid to those atoms.", "The remaining notes are on the crystal's structure and ground state.", "The gap of a halide in r²SCAN+rVV10 is typically 25 to 35% too narrow, by our tests."], "structure": {"cell": {"a": 7.132, "c": 4.225}, "sites": [["K", "2e", 0, 0.5, 0.5], ["In", "1a", 0, 0, 0], ["Cl", "4j", 0.2466, 0.2466, 0], ["F", "1b", 0, 0, 0.5]], "relaxed_in": "r²SCAN+rVV10", "starting_structure": "a calculated one, made by putting other elements into a structure from the Materials Project or the Crystallography Open Database and relaxing it with the learned potential PET-OMat"}, "values": {"mean_charges_e": {"K": 0.88, "In": 1.88, "Cl": -0.71, "F": -0.8}, "mean_basin_volumes_Å3": {"K": 21.4, "In": 12.4, "Cl": 32.8, "F": 15.4}}, "ground_state": {"method": "r²SCAN+rVV10", "program": "our DFT code", "energy_above_hull_meV_per_atom": 0, "magnetic_order": "none"}, "notes_on_the_results": {"notes": ["The basins leave out 6% of the cell, where the density is under 0.001 electrons per bohr³."]}, "run_times": {"this_property": ["Our DFT code, r²SCAN+rVV10 single point with Bader charges (8 atoms, 180 k-points): 20 s on 4 vCPUs (Intel Xeon)."]}}